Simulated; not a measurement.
{"formula": "Ba2Mg5In3", "space_group": "Ibam", "property": "plasma frequency and Fermi velocity", "method": {"name": "r²SCAN", "program": "The DFT code and BoltzTraP2 26.3.1", "known_error": "In our tests on 28 metals, its plasma frequencies missed the measured ones by 13% in the median and were mostly too high, most of all in the magnets Fe and FeSn, at 1.7 and 2.6 times the measured."}, "notes": ["BoltzTraP2 interpolated the bands from 4508 irreducible k-points. The sums over the Fermi surface are at 300 K, without spin–orbit coupling. The plasma frequency is Drude's, unscreened. All electrons are taken to have one mean free path λ, which isn't calculated. Correlations that make electrons heavier are left out."], "values": {"plasma_frequency_eV": 2.73, "rms_fermi_velocity_1e5_m_per_s": 3.83, "resistivity_times_mean_free_path_1e-16_ohm_m2": 28.0, "lowest_plasma_frequency_eV": 2.25, "highest_plasma_frequency_eV": 2.94, "resistivity_times_mean_free_path_along_best_axis_1e-16_ohm_m2": 24.3, "resistivity_times_mean_free_path_along_worst_axis_1e-16_ohm_m2": 39.8}, "structure": {"cell": {"a": 12.47, "b": 13.838, "c": 7.01}, "sites": [["Ba", "8j", 0.2484, 0.1233, 0], ["Mg", "4a", 0, 0, 0.25], ["Mg", "8g", 0, 0.2485, 0.25], ["Mg", "8j", 0.1362, 0.383, 0], ["In", "4b", 0.5, 0, 0.25], ["In", "8j", 0.1324, 0.8711, 0]], "relaxed_in": "r²SCAN", "starting_structure": "a calculated one from the Alexandria database"}, "ground_state": {"method": "r²SCAN", "program": "dft", "energy_above_hull_meV_per_atom": 41, "magnetic_order": "none"}, "notes_on_the_results": {"notes": ["The plasma frequency is 2.94 eV along c, 2.93 along a and 2.25 along b, with a root mean square of 2.73. On their own k-mesh, these sums have 0.59 states per eV and atom at the Fermi level.", "The resistivity times λ is 24.3 × 10⁻¹⁶ Ω m² along a, 24.4 along c and 39.8 along b, with a harmonic mean of 28.0."]}, "run_times": {"this_property": ["r²SCAN single point with band energies, 13 runs (20 atoms, 96 k-points): from 17 s (bands at 31 k-points) to 3.3 min (bands at 1,503 k-points) on 16 vCPUs (AMD EPYC), summing to 19 min.", "BoltzTraP2, band interpolation and Boltzmann transport, 5 runs (20 atoms): from 2 s (9 bands, 31 irreducible k-points) to 11 s (10 bands, 1,408 irreducible k-points) on 4 vCPUs (Intel Xeon), summing to 22 s.", "BoltzTraP2, band interpolation and Boltzmann transport (20 atoms, 10 bands, 4,508 irreducible k-points): 69 s on 32 vCPUs (AMD EPYC).", "Together these used 5.8 vCPU-hours."]}}